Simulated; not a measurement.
{"formula": "CrRh6Al5", "space_group": "Immm", "property": "electric field gradients and quadrupole couplings", "method": {"name": "r²SCAN", "program": "dft", "known_error": "In our tests on 74 crystals, none a known magnet or with a U, 83 quadrupole couplings lay typically 10% from the measured ones, but small ones can be far off, and in four salts with nearly degenerate d orbitals Fe's Mössbauer splittings were mostly 1.6 to 3 times too large."}, "notes": ["The gradients are for atoms at rest. Vzz is the tensor's principal value of largest size. A coupling is the size of eQVzz/h, for the isotope's tabulated quadrupole moment Q (Stone, IAEA, INDC(NDS)-0833, 2021). A site's number counts its element's sites in the structure's order.", "The gradients are those of the magnetic state, whose order, uneven filling of the orbitals or slight distortion can give a site a gradient or an asymmetry that the structure's symmetry forbids. Where it makes a site's atoms differ, the largest is given. An NQR line leaves out the hyperfine field of that order, which would split it.", "The remaining notes are on the crystal's structure and ground state.", "r²SCAN can give a metal moments that are too large, or that the real one lacks, and can choose the wrong order."], "caution": "Some of these results are doubtful; see the notes after them.", "structure": {"cell": {"a": 4.217, "b": 5.989, "c": 12.663}, "sites": [["Cr", "2a", 0, 0, 0], ["Rh", "4h", 0, 0.244, 0.5], ["Rh", "8l", 0, 0.2528, 0.1683], ["Al", "2d", 0.5, 0, 0.5], ["Al", "4i", 0, 0, 0.3324], ["Al", "4j", 0.5, 0, 0.1633]], "relaxed_in": "r²SCAN", "starting_structure": "a guess, made by putting other elements into another crystal's structure, and relaxing or resizing it with learned potentials"}, "values": {"sites": {"Cr": {"Vzz_1e21_V_per_m2": -1.79, "asymmetry": 0.29, "isotope": "53Cr", "quadrupole_coupling_size_MHz": 6.5, "highest_NQR_line_MHz": 3.3}, "Rh1": {"Vzz_1e21_V_per_m2": 1.22, "asymmetry": 0.33}, "Rh2": {"Vzz_1e21_V_per_m2": 0.94, "asymmetry": 0.85}, "Al1": {"Vzz_1e21_V_per_m2": 0.66, "asymmetry": 0.59, "Vzz_axis": "along c", "isotope": "27Al", "quadrupole_coupling_size_MHz": 2.35, "highest_NQR_line_MHz": 0.665}, "Al2": {"Vzz_1e21_V_per_m2": -0.04, "asymmetry": 0.73, "Vzz_axis": "along b", "isotope": "27Al", "quadrupole_coupling_size_MHz": 0.142, "highest_NQR_line_MHz": 0.039}, "Al3": {"Vzz_1e21_V_per_m2": 0.35, "asymmetry": 0.83, "Vzz_axis": "along b", "isotope": "27Al", "quadrupole_coupling_size_MHz": 1.23, "highest_NQR_line_MHz": 0.336}}}, "ground_state": {"method": "r²SCAN", "program": "dft", "energy_above_hull_meV_per_atom": 0, "magnetic_order": "antiferromagnetic"}, "notes_on_the_results": {"notes": ["By Löwdin's projections, Al1's p orbital along the axis of Vzz holds 0.69 electrons, and the two across it 0.76 each on average; Al2's p orbital along the axis of Vzz holds 0.73 electrons, and the two across it 0.72 each on average; Al3's p orbital along the axis of Vzz holds 0.70 electrons, and the two across it 0.76 each on average. These counts move charge from anions to cations, so they compare only between sites with like neighbours, and to about 0.03 electron. In our tests an imbalance of under 0.2 electron followed the gradient poorly.", "At Cr, Rh1 and Rh2, a coarser mesh of k-points may change the gradient by up to a quarter, or by 0.04 × 10²¹ V/m² where it is small.", "Where the asymmetry is near 1, Vzz's sign and axis say little."]}, "run_times": {"this_property": ["r²SCAN single point with electric field gradients, 2 runs (24 atoms, spin-polarised): 42 s (288 k-points) and 71 s (576 k-points) on 16 vCPUs (AMD EPYC).", "r²SCAN single point (24 atoms, 288 k-points, spin-polarised): 59 s on 16 vCPUs (AMD EPYC).", "Together these used 46 vCPU-minutes."]}}